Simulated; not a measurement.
{"property": "migration barrier, by several methods", "host": "In2O3", "host_structure": "bixbyite", "defect": "interstitial Sb", "charge": 3, "unpaired_electrons": 0, "definition": "The highest point of the lowest path that was found on which the guest can travel without end in at least one direction, counted from the defect's lowest form (a form is a relaxed local minimum), at a fixed charge and spin. As for diffusion in equilibrium, the path needn't pass through that form, though a guest that starts there has to get out of it first. The guest may take a host atom's site while that atom stays beside it (within 3.3 Å for the lowest form, unless the path has a lower one, and about 4.7 Å on the way, or 0.3 Å more in the larger cell). It leaves out the energy to form the defect, and any trapping at others. That path is r²SCAN's, for travel in all three dimensions. A rough first look in r²SCAN tried the charges +5, +3, +1 and −1, and set aside −1, for which it had no lowest form that held its carriers. This one was taken as the lowest of the rest over part of the gap. It needn't be the stable one at a given Fermi level.", "in_every_method": "The structures are r²SCAN's, in fixed supercells on the host's r²SCAN lattice, and the other methods' values are at those. A method shares the doubts of those that it builds on. There is no zero-point, thermal or spin–orbit term, and the two functionals have no added dispersion term. The values are for supercells with no spin polarisation, and a state with opposite moments on two parts of the defect can be lower. A charged cell has a uniform background, and no correction, which would nearly cancel in a barrier.", "check_against_measurements": "The only measured barriers of interstitials in oxides were of H, Li and He in TiO₂, SnO₂ and In₂O₃. The methods agreed far better with each other than with those. The search can miss a lower form or path, which no later method would mend, and a measured barrier can include trapping or be along a harder direction.", "methods": [{"method": "r²SCAN", "program": "dft", "how": "Plane-wave PAW DFT, on the host's r²SCAN lattice, with the supercell fixed and all atoms free. Forms were relaxed from many starts and joined by climbing-image elastic bands, in r²SCAN at 420 eV, in 80 sites with one mean-value k-point. The search then went on from its low forms and hops in 320 sites with one mean-value k-point. In all it took 192 relaxations and 131 bands in r²SCAN. r²SCAN's barrier is from single points on the deciding structures, at 520 eV with 2×2×2 k-points. Those runs were made earlier, and aren't among the times below.", "known_error": "It missed 5 measured barriers in oxides by 0.42 eV on average (at worst 1.16 too low).", "doubts": ["Some of these results are doubtful; see the notes after them."], "barrier_eV": 1.33, "notes_on_the_results": {"doubts": ["In r²SCAN a form with the displaced host atom further from the guest, or the host further rearranged, lies up to 0.4 eV below the lowest compact form. It isn't the zero here, so the barrier may be too low by that much, or the defect may break up before it travels."]}}, {"method": "HSE06", "program": "dft", "how": "r²SCAN's value, plus the change from r²SCAN to HSE06 in self-consistent single points, in 80 sites at 520 eV with one mean-value k-point.", "known_error": "It missed 5 measured barriers in oxides by 0.44 eV on average (at worst 1.17 too low).", "barrier_eV": 1.31}, {"method": "RPA+ on r²SCAN's orbitals", "program": "dft", "how": "r²SCAN's value, plus the change from r²SCAN to exact exchange with random-phase correlation and a local short-range correction, evaluated once on r²SCAN's orbitals. That is for the whole cell of 80 sites at 500 eV, without the cores' correlation, at the one k-point (½, ½, 0).", "known_error": "It missed 5 measured barriers in oxides by 0.47 eV on average (at worst 1.16 too low). Another k-point moved its change by up to 0.24 eV in a test with a small gap, and by 0.03 or less in four others.", "barrier_eV": 1.35, "each_run_with_its_scf": ["21.6 minutes on 32 vCPUs, with 23 GiB", "19.3 minutes on 32 vCPUs, with 23 GiB"]}, {"method": "RPA+ on HSE06's orbitals", "program": "dft", "how": "HSE06's value, plus the change from HSE06 to exact exchange with random-phase correlation and a local short-range correction, evaluated once on HSE06's orbitals. That is for the whole cell of 80 sites at 500 eV, without the cores' correlation, at the one k-point (½, ½, 0).", "known_error": "It missed 5 measured barriers in oxides by 0.47 eV on average (at worst 1.16 too low). Other k-points moved its change by up to 0.05 eV in five hops in Si and Ge.", "barrier_eV": 1.33, "each_run_with_its_scf": ["25.6 minutes on 32 vCPUs, with 27 GiB", "29.9 minutes on 32 vCPUs, with 27 GiB"]}, {"method": "CCSD(T) embedded in RPA+", "program": "dft", "how": "The value in RPA+ on HSE06's orbitals, plus the change when coupled cluster with singles, doubles and perturbative triples replaces it for a region around the defect, in the same cell and at the same k-point. It keeps about 8 to 11 virtual natural orbitals for each occupied one, with an MP2 correction for more. The rest of the crystal stays in RPA+.", "known_error": "It missed 5 measured barriers in oxides by 0.46 eV on average (at worst 1.13 too low). A larger region or more virtual orbitals moved it by up to 0.03 eV in five simple closed-shell hops.", "why_null": "It wasn't run, since a region of whole shells, with all the nearest neighbours of the atoms that change, would have over about 48 occupied orbitals, the limit that was set for these machines' memory.", "barrier_eV": null}], "structures": {"about": "r²SCAN's places in the smaller cell, in Å, of the atoms near the change, at the minimum and then at the saddle, where like atoms are paired by nearness. The saddle needn't lie beside the minimum, so the arrows needn't show a single hop, and an atom's periodic image may be nearer to the guest than the place that is shown.", "unit_cell_ang": [[10.157, 0.0, 0.0], [0.0, 10.157, 0.0], [0.0, 0.0, 10.157]], "supercell_ang": [[0.0, 10.157, 0.0], [10.157, 0.0, 0.0], [0.0, 0.0, -10.157]], "atoms": ["Sb 0.00 0.00 0.00 → 1.36 -0.88 0.86", "In 1.78 1.60 -1.50 → 0.50 0.91 -1.23", "O -0.83 -1.42 1.11 → -0.57 -1.47 1.12", "O 1.83 -0.65 -1.50 → 1.74 -0.91 -1.10", "O -0.44 1.91 -1.70 → -0.87 2.24 -1.88", "O -1.05 -0.80 -1.56 → -0.89 -0.68 -1.79", "O 1.61 -3.04 0.96 → 1.71 -2.90 1.00", "O -1.08 1.40 1.05 → -0.99 1.46 0.99", "O 1.95 1.76 0.62 → 1.66 1.62 0.36", "O 1.67 3.78 -1.69 → 1.59 3.88 -1.72", "O 3.96 1.54 -1.71 → 4.05 1.56 -1.73", "O 2.06 1.54 -3.81 → 1.63 1.31 -3.34", "O 4.00 -0.83 1.04 → 4.00 -0.90 1.07", "In 0.53 -2.21 2.60 → 0.39 -2.35 2.94", "O 2.09 -0.84 3.30 → 2.10 -0.88 3.49", "In 0.37 3.06 -3.39 → 0.40 3.06 -3.33", "In 3.27 -0.15 -3.08 → 3.21 0.02 -2.92", "In 3.45 3.26 0.09 → 3.12 3.00 -0.33", "In 3.12 0.68 2.24 → 3.22 0.66 2.41", "In 3.10 -2.18 -0.38 → 3.41 -2.49 -0.57", "In -1.99 0.70 -2.88 → -2.11 0.74 -2.92", "In -2.15 -0.04 2.29 → -1.98 0.03 2.17", "In -2.15 -2.29 -0.35 → -2.02 -2.12 -0.38"]}, "run_times": ["r²SCAN single point, in the DFT code, 2 runs (81 atoms): 9 to 10 s each on 16 vCPUs (AMD EPYC).", "HSE06 single point, in the DFT code, 2 runs (81 atoms): 43 s each on 16 vCPUs (AMD EPYC).", "RPA+ single point on r²SCAN's orbitals, in the DFT code, 2 runs (81 atoms): 1,158 to 1,296 s each on 32 vCPUs (AMD EPYC).", "RPA+ single point on HSE06's orbitals, in the DFT code, 2 runs (81 atoms): 1,538 to 1,793 s each on 32 vCPUs (AMD EPYC)."]}